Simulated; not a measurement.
{"formula": "NdB6", "space_group": "Pm-3m", "property": "the elastic constants, and the bulk, shear and Young's moduli", "method": {"name": "small strains, starting from the crystal as relaxed in revPBE+D3", "program": "our DFT code", "run_in": "revPBE+D3", "as_run": ["Our DFT code strained the relaxed crystal, in revPBE+D3."], "in_general": "The cell is strained slightly along each independent direction, its atoms are relaxed, and the elastic constants are read from the stresses, in the ground state's own method and magnetic order. The moduli are Hill's means for a dense polycrystal at 0 K. They say how a perfect crystal gives at first, and nothing of when it yields or breaks. Our DFT code, VASP or ABINIT gives the forces and stresses, and our own scripts fit the constants to them. Outside our DFT code they also relax the atoms, and they correct VASP's stress for its cutoff.", "caveats": ["Our PAW files hold the 4f electrons of Nd in the core, as those of a trivalent ion, so its 4f moments and levels are left out unless a method treats that shell by name."]}, "notes": ["Our DFT code strained the relaxed crystal, in revPBE+D3."], "caution": "Some of these results are doubtful; see the notes after them.", "structure": {"cell": {"a": 4.097}, "sites": [["Nd", "1a", 0, 0, 0], ["B", "6f", 0.199, 0.5, 0.5]], "relaxed_in": "revPBE+D3", "starting_structure": "a measured one from the Crystallography Open Database"}, "values": {"bulk_modulus_in_GPa": 182, "shear_modulus_in_GPa": 115, "Young's_modulus_in_GPa": 286}, "notes_on_the_results": {"notes": ["Elastic constants in GPa (atoms relaxed under strains of about 2%): C₁₁ = 485, C₁₂ = 29.8, C₄₄ = 70.5.", "A polycrystal, by Hill's mean: bulk modulus 182 GPa, shear modulus 115 GPa, Young's modulus 286 GPa, Poisson's ratio 0.24. The crystal is so anisotropic that the mean is only a rough guide, since Reuss's and Voigt's bounds put the shear modulus between 97.4 and 133 GPa."]}, "run_times": {"this_calculation": ["Our DFT code, revPBE+D3 relaxation in a fixed cell for the elastic constants, 2 runs (7 atoms, 17×17×17 k-mesh, 5 steps): 11 s each on 16 vCPUs (AMD EPYC)."]}}